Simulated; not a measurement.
{"material": "amorphous Al₀.₇Ba₀.₃O₁.₃₅ on 4H-SiC", "family": "amorphous insulators on GaN and silicon carbide", "design": {"channel": "4H-SiC", "host": "Al", "guest": "Ba", "share": 0.3, "nitrogen": 0}, "what": "one periodic stack of amorphous Al₀.₇Ba₀.₃O₁.₃₅ and 4H-SiC(0001), with two interfaces", "formula": "Al30Ba13C120H24O70Si120", "method": "Quenched from the melt with the learned potential PET-MAD, and partly relaxed in r²SCAN with the channel's inner planes held. The barriers use this stack's line-up, HSE06 edges for the channel, and dielectric-dependent PBE0 edges for the vibrating glass. The channel is two mirrored halves, whose backs are capped with hydrogen and face each other across a gap.", "check_against_measurements": {"summary": "Barriers for holes were compared with 18 photoemission values from three groups, mostly of simple oxides on GaN. A change of insulator within one group's values was 0.63 eV off, against 1.03 eV for predicting no change, but among the metal oxides alone it was hardly better than predicting no change. Barriers for electrons failed the same check (1.6 eV off, no better than no change), and oxynitrides, the interface's own dipole and the other properties are unchecked.", "properties": {"barrier for holes": {"bar": "missed, with an error in a change of 0.63 eV, where 0.5 was allowed and predicting no change gives 1.03", "least_change_taken_as_resolved": "0.65 eV"}}, "failed": {"barrier for electrons": "an error in a change of 1.63 eV, against a bar of 0.50 and 1.60 for predicting no change"}}, "known_limit": "Against 12 measured cases on GaN and SiC, ten of this method's conduction edges were within about 0.8 eV, as often high as low. MgO's was about 3 eV too low, and that of an oxide of Al and Ti 1.5 eV too high. So a change in the barrier for electrons between insulators was no better than predicting none.", "caveats": ["By our own rule, a cell is partly crystallised if its cations' strongest Bragg peak is over half a perfect crystal's. Glassy ones have 0.15 to 0.4 of it, and some lie between.", "The hybrid's gaps of these glasses can miss those of real films by about 2 eV either way. Silica's is 9.9 eV against a measured 8.9 (Afanas'ev and Stesmans, 2000), and MgO's barriers on GaN are 2.3 eV for holes and 0.1 for electrons, against a measured 1.2 and 2.8 (Supardan and colleagues, 2019)."], "against_photoemission": "This very pair wasn't compared. In the check's Al₂O₃ on 4H-SiC, the insulator's conduction edge over the channel's valence edge is 0.82 eV below one group's measured value, and the barrier for holes is 0.71 eV above one group's measured value. This design may miss by another amount.", "quench_ps": 13.8, "partly_crystallised": false, "strongest_bragg_peak_of_the_cations": 0.197, "barriers_ev": {"electrons": 0.578, "holes": 2.925}, "r2scan_gap_at_one_k_point_ev": 2.769, "largest_force_left_ev_angstrom": 0.105, "structure_from_learned_potential": {"lattice_angstrom": [[9.228, 5.328, 0.0], [-9.228, 5.328, 0.0], [0.0, 0.0, 48.518]], "sites_fractional": [["Si", 0.0036, 0.5013, 0.5642], ["Si", 0.1645, 0.8332, 0.5637], ["Si", 0.0036, 0.0075, 0.5643], ["Si", 0.1699, 0.3351, 0.5644], ["Si", 0.3369, 0.6711, 0.5664], ["Si", 0.3356, 0.1635, 0.5663], ["Si", 0.5014, 0.5024, 0.565], ["Si", 0.6653, 0.8356, 0.564], ["Si", 0.4996, 0.0008, 0.5639], ["Si", 0.6694, 0.3383, 0.5665], ["Si", 0.8363, 0.6772, 0.5655], ["Si", 0.8351, 0.1695, 0.5651], ["C", 0.1692, 0.6683, 0.5521], ["C", 0.3328, 0.9996, 0.5514], ["C", 0.1725, 0.1701, 0.552], ["C", 0.3359, 0.5038, 0.5526], ["C", 0.5005, 0.8353, 0.5511], ["C", 0.5006, 0.3339, 0.5529], ["C", 0.6676, 0.6689, 0.552], ["C", 0.8335, 0.0021, 0.552], ["C", 0.6678, 0.1707, 0.5528], ["C", 0.8359, 0.5062, 0.5534], ["C", 0.0005, 0.8377, 0.5513], ["C", 0.0022, 0.3344, 0.551], ["Si", 0.1675, 0.6668, 0.5131], ["Si", 0.3331, 0.0001, 0.5128], ["Si", 0.1681, 0.1673, 0.5131], ["Si", 0.3337, 0.5009, 0.5133], ["Si", 0.4997, 0.8334, 0.5127], ["Si", 0.4997, 0.333, 0.5135], ["Si", 0.6669, 0.6669, 0.5129], ["Si", 0.8332, 0.0005, 0.513], ["Si", 0.6669, 0.1677, 0.5134], ["Si", 0.8335, 0.5011, 0.5135], ["Si", 0.9997, 0.8338, 0.5127], ["Si", 0.0003, 0.3333, 0.5127], ["C", 0.1667, 0.5, 0.5001], ["C", 0.3333, 0.8333, 0.5001], ["C", 0.1667, 1.0, 0.5001], ["C", 0.3333, 0.3333, 0.5001], ["C", 0.5, 0.6667, 0.5001], ["C", 0.5, 0.1667, 0.5001], ["C", 0.6667, 0.5, 0.5001], ["C", 0.8333, 0.8333, 0.5001], ["C", 0.6667, 1.0, 0.5001], ["C", 0.8333, 0.3333, 0.5001], ["C", 0.0, 0.6667, 0.5001], ["C", 0.0, 0.1667, 0.5001], ["Si", 0.1667, 0.5, 0.461], ["Si", 0.3333, 0.8333, 0.461], ["Si", 0.1667, 1.0, 0.461], ["Si", 0.3333, 0.3333, 0.461], ["Si", 0.5, 0.6667, 0.461], ["Si", 0.5, 0.1667, 0.461], ["Si", 0.6667, 0.5, 0.461], ["Si", 0.8333, 0.8333, 0.461], ["Si", 0.6667, 1.0, 0.461], ["Si", 0.8333, 0.3333, 0.461], ["Si", 0.0, 0.6667, 0.461], ["Si", 0.0, 0.1667, 0.461], ["C", 0.1667, 0.6667, 0.448], ["C", 0.3333, 0.0, 0.448], ["C", 0.1667, 0.1667, 0.448], ["C", 0.3333, 0.5, 0.448], ["C", 0.5, 0.8333, 0.448], ["C", 0.5, 0.3333, 0.448], ["C", 0.6667, 0.6667, 0.448], ["C", 0.8333, 0.0, 0.448], ["C", 0.6667, 0.1667, 0.448], ["C", 0.8333, 0.5, 0.448], ["C", 0.0, 0.8333, 0.448], ["C", 0.0, 0.3333, 0.448], ["Si", 0.1667, 0.6667, 0.4091], ["Si", 0.3333, 0.0, 0.4091], ["Si", 0.1667, 0.1667, 0.4091], ["Si", 0.3333, 0.5, 0.4091], ["Si", 0.5, 0.8333, 0.4091], ["Si", 0.5, 0.3333, 0.4091], ["Si", 0.6667, 0.6667, 0.4091], ["Si", 0.8333, 0.0, 0.4091], ["Si", 0.6667, 0.1667, 0.4091], ["Si", 0.8333, 0.5, 0.4091], ["Si", 0.0, 0.8333, 0.4091], ["Si", 0.0, 0.3333, 0.4091], ["C", 1.0, 0.5, 0.3963], ["C", 0.1667, 0.8333, 0.3963], ["C", 0.0, 0.0, 0.3963], ["C", 0.1667, 0.3333, 0.3963], ["C", 0.3333, 0.6667, 0.3963], ["C", 0.3333, 0.1667, 0.3963], ["C", 0.5, 0.5, 0.3963], ["C", 0.6667, 0.8333, 0.3963], ["C", 0.5, 1.0, 0.3963], ["C", 0.6667, 0.3333, 0.3963], ["C", 0.8333, 0.6667, 0.3963], ["C", 0.8333, 0.1667, 0.3963], ["Si", 1.0, 0.5, 0.3572], ["Si", 0.1667, 0.8333, 0.3572], ["Si", 0.0, 0.0, 0.3572], ["Si", 0.1667, 0.3333, 0.3572], ["Si", 0.3333, 0.6667, 0.3572], ["Si", 0.3333, 0.1667, 0.3572], ["Si", 0.5, 0.5, 0.3572], ["Si", 0.6667, 0.8333, 0.3572], ["Si", 0.5, 1.0, 0.3572], ["Si", 0.6667, 0.3333, 0.3572], ["Si", 0.8333, 0.6667, 0.3572], ["Si", 0.8333, 0.1667, 0.3572], ["C", 0.1667, 0.6667, 0.3442], ["C", 0.3333, 0.0, 0.3442], ["C", 0.1667, 0.1667, 0.3442], ["C", 0.3333, 0.5, 0.3442], ["C", 0.5, 0.8333, 0.3442], ["C", 0.5, 0.3333, 0.3442], ["C", 0.6667, 0.6667, 0.3442], ["C", 0.8333, 0.0, 0.3442], ["C", 0.6667, 0.1667, 0.3442], ["C", 0.8333, 0.5, 0.3442], ["C", 0.0, 0.8333, 0.3442], ["C", 0.0, 0.3333, 0.3442], ["H", 0.1667, 0.6667, 0.3222], ["H", 0.3333, 0.0, 0.3222], ["H", 0.1667, 0.1667, 0.3222], ["H", 0.3333, 0.5, 0.3222], ["H", 0.5, 0.8333, 0.3222], ["H", 0.5, 0.3333, 0.3222], ["H", 0.6667, 0.6667, 0.3222], ["H", 0.8333, 0.0, 0.3222], ["H", 0.6667, 0.1667, 0.3222], ["H", 0.8333, 0.5, 0.3222], ["H", 0.0, 0.8333, 0.3222], ["H", 0.0, 0.3333, 0.3222], ["Si", 0.9994, 0.502, 0.0007], ["Si", 0.1664, 0.8377, 0.0007], ["Si", 0.996, 0.9985, 0.9998], ["Si", 0.1644, 0.3317, 0.0005], ["Si", 0.3302, 0.6683, 0.9989], ["Si", 0.3315, 0.1674, 0.0007], ["Si", 0.4976, 0.5, 0.9997], ["Si", 0.6636, 0.8331, 0.9988], ["Si", 0.5005, 0.0034, 1.0], ["Si", 0.6659, 0.3365, 0.0009], ["Si", 0.8313, 0.6675, 0.9997], ["Si", 0.8324, 0.1697, 0.9991], ["C", 0.166, 0.6688, 0.0135], ["C", 0.334, 0.0025, 0.0131], ["C", 0.1639, 0.1652, 0.0137], ["C", 0.3317, 0.5016, 0.012], ["C", 0.498, 0.834, 0.0119], ["C", 0.4983, 0.3347, 0.0129], ["C", 0.6646, 0.6673, 0.0129], ["C", 0.83, 0.0007, 0.0119], ["C", 0.6666, 0.1692, 0.0134], ["C", 0.8328, 0.5023, 0.013], ["C", 0.9972, 0.8333, 0.0128], ["C", 0.9988, 0.3344, 0.0127], ["Si", 0.1669, 0.667, 0.052], ["Si", 0.3336, 0.0005, 0.052], ["Si", 0.166, 0.1662, 0.0521], ["Si", 0.3332, 0.5006, 0.0515], ["Si", 0.4996, 0.8333, 0.0514], ["Si", 0.4997, 0.3336, 0.0519], ["Si", 0.6664, 0.6669, 0.0517], ["Si", 0.8325, 0.0001, 0.0513], ["Si", 0.6668, 0.167, 0.052], ["Si", 0.8333, 0.5006, 0.052], ["Si", 0.9993, 0.8332, 0.0518], ["Si", 0.9996, 0.3332, 0.0518], ["C", 0.1667, 0.5, 0.0648], ["C", 0.3333, 0.8333, 0.0648], ["C", 0.1667, 1.0, 0.0648], ["C", 0.3333, 0.3333, 0.0648], ["C", 0.5, 0.6667, 0.0648], ["C", 0.5, 0.1667, 0.0648], ["C", 0.6667, 0.5, 0.0648], ["C", 0.8333, 0.8333, 0.0648], ["C", 0.6667, 1.0, 0.0648], ["C", 0.8333, 0.3333, 0.0648], ["C", 0.0, 0.6667, 0.0648], ["C", 0.0, 0.1667, 0.0648], ["Si", 0.1667, 0.5, 0.1038], ["Si", 0.3333, 0.8333, 0.1038], ["Si", 0.1667, 1.0, 0.1038], ["Si", 0.3333, 0.3333, 0.1038], ["Si", 0.5, 0.6667, 0.1038], ["Si", 0.5, 0.1667, 0.1038], ["Si", 0.6667, 0.5, 0.1038], ["Si", 0.8333, 0.8333, 0.1038], ["Si", 0.6667, 1.0, 0.1038], ["Si", 0.8333, 0.3333, 0.1038], ["Si", 0.0, 0.6667, 0.1038], ["Si", 0.0, 0.1667, 0.1038], ["C", 0.1667, 0.6667, 0.1168], ["C", 0.3333, 0.0, 0.1168], ["C", 0.1667, 0.1667, 0.1168], ["C", 0.3333, 0.5, 0.1168], ["C", 0.5, 0.8333, 0.1168], ["C", 0.5, 0.3333, 0.1168], ["C", 0.6667, 0.6667, 0.1168], ["C", 0.8333, 0.0, 0.1168], ["C", 0.6667, 0.1667, 0.1168], ["C", 0.8333, 0.5, 0.1168], ["C", 0.0, 0.8333, 0.1168], ["C", 0.0, 0.3333, 0.1168], ["Si", 0.1667, 0.6667, 0.1557], ["Si", 0.3333, 0.0, 0.1557], ["Si", 0.1667, 0.1667, 0.1557], ["Si", 0.3333, 0.5, 0.1557], ["Si", 0.5, 0.8333, 0.1557], ["Si", 0.5, 0.3333, 0.1557], ["Si", 0.6667, 0.6667, 0.1557], ["Si", 0.8333, 0.0, 0.1557], ["Si", 0.6667, 0.1667, 0.1557], ["Si", 0.8333, 0.5, 0.1557], ["Si", 0.0, 0.8333, 0.1557], ["Si", 0.0, 0.3333, 0.1557], ["C", 1.0, 0.5, 0.1685], ["C", 0.1667, 0.8333, 0.1685], ["C", 0.0, 0.0, 0.1685], ["C", 0.1667, 0.3333, 0.1685], ["C", 0.3333, 0.6667, 0.1685], ["C", 0.3333, 0.1667, 0.1685], ["C", 0.5, 0.5, 0.1685], ["C", 0.6667, 0.8333, 0.1685], ["C", 0.5, 1.0, 0.1685], ["C", 0.6667, 0.3333, 0.1685], ["C", 0.8333, 0.6667, 0.1685], ["C", 0.8333, 0.1667, 0.1685], ["Si", 1.0, 0.5, 0.2076], ["Si", 0.1667, 0.8333, 0.2076], ["Si", 0.0, 0.0, 0.2076], ["Si", 0.1667, 0.3333, 0.2076], ["Si", 0.3333, 0.6667, 0.2076], ["Si", 0.3333, 0.1667, 0.2076], ["Si", 0.5, 0.5, 0.2076], ["Si", 0.6667, 0.8333, 0.2076], ["Si", 0.5, 1.0, 0.2076], ["Si", 0.6667, 0.3333, 0.2076], ["Si", 0.8333, 0.6667, 0.2076], ["Si", 0.8333, 0.1667, 0.2076], ["C", 0.1667, 0.6667, 0.2206], ["C", 0.3333, 0.0, 0.2206], ["C", 0.1667, 0.1667, 0.2206], ["C", 0.3333, 0.5, 0.2206], ["C", 0.5, 0.8333, 0.2206], ["C", 0.5, 0.3333, 0.2206], ["C", 0.6667, 0.6667, 0.2206], ["C", 0.8333, 0.0, 0.2206], ["C", 0.6667, 0.1667, 0.2206], ["C", 0.8333, 0.5, 0.2206], ["C", 0.0, 0.8333, 0.2206], ["C", 0.0, 0.3333, 0.2206], ["H", 0.1667, 0.6667, 0.2426], ["H", 0.3333, 0.0, 0.2426], ["H", 0.1667, 0.1667, 0.2426], ["H", 0.3333, 0.5, 0.2426], ["H", 0.5, 0.8333, 0.2426], ["H", 0.5, 0.3333, 0.2426], ["H", 0.6667, 0.6667, 0.2426], ["H", 0.8333, 0.0, 0.2426], ["H", 0.6667, 0.1667, 0.2426], ["H", 0.8333, 0.5, 0.2426], ["H", 0.0, 0.8333, 0.2426], ["H", 0.0, 0.3333, 0.2426], ["O", 0.0093, 0.5176, 0.9669], ["O", 0.1242, 0.6552, 0.919], ["Al", 0.668, 0.1792, 0.9527], ["Al", 0.2999, 0.9661, 0.6188], ["O", 0.9894, 0.2907, 0.7043], ["O", 0.7792, 0.0821, 0.664], ["Al", 0.8194, 0.5432, 0.7544], ["Ba", 0.1262, 0.7789, 0.7286], ["Al", 0.6526, 0.3934, 0.8035], ["Al", 0.0063, 0.3329, 0.611], ["Al", 0.3018, 0.2087, 0.7972], ["O", 0.3995, 0.6391, 0.8963], ["Al", 0.9047, 0.2637, 0.6726], ["O", 0.1525, 0.9555, 0.6406], ["O", 0.2067, 0.2391, 0.767], ["O", 0.6568, 0.8147, 0.9649], ["O", 0.6672, 0.3332, 0.9669], ["O", 0.0132, 0.9544, 0.7367], ["O", 0.1693, 0.8357, 0.9673], ["Ba", 0.4643, 0.8899, 0.918], ["O", 0.7339, 0.547, 0.8243], ["Al", 0.6688, 0.6634, 0.832], ["O", 0.8459, 0.8502, 0.6425], ["O", 0.7992, 0.6618, 0.7315], ["Al", 0.3561, 0.5767, 0.8613], ["Al", 0.8622, 0.2354, 0.797], ["Al", 0.1503, 0.3554, 0.7849], ["O", 0.0039, 0.0049, 0.9662], ["O", 0.5424, 0.6039, 0.8596], ["O", 0.6356, 0.2001, 0.9187], ["O", 0.4662, 0.2919, 0.6492], ["O", 0.6311, 0.4283, 0.6988], ["O", 0.1616, 0.3137, 0.9671], ["Al", 0.5399, 0.4496, 0.6715], ["Al", 0.3973, 0.6752, 0.8007], ["Al", 0.6812, 0.7123, 0.6228], ["O", 0.515, 0.5075, 0.5991], ["O", 0.3521, 0.686, 0.5998], ["O", 0.2337, 0.2969, 0.8167], ["Al", 0.0905, 0.0423, 0.7672], ["Ba", 0.5455, 0.1123, 0.6762], ["Al", 0.831, 0.8362, 0.7296], ["O", 0.773, 0.0379, 0.804], ["O", 0.6476, 0.8252, 0.5979], ["O", 0.4655, 0.8568, 0.71], ["O", 0.9826, 0.118, 0.8502], ["O", 0.4843, 0.9857, 0.5976], ["O", 0.6546, 0.5534, 0.6427], ["Ba", 0.5087, 0.0933, 0.7708], ["Ba", 0.8505, 0.5119, 0.9253], ["O", 0.649, 0.4485, 0.7693], ["O", 0.5891, 0.7076, 0.8036], ["Al", 0.5858, 0.6932, 0.8929], ["O", 0.8417, 0.7114, 0.6001], ["O", 0.1607, 0.3321, 0.5981], ["O", 0.6738, 0.8768, 0.8976], ["O", 0.3196, 0.1687, 0.9669], ["Ba", 0.9279, 0.5747, 0.6393], ["Ba", 0.3157, 0.6482, 0.6743], ["O", 0.3831, 0.8912, 0.6418], ["Al", 0.6529, 0.8752, 0.7852], ["O", 0.7963, 0.3459, 0.6729], ["O", 0.8222, 0.1795, 0.9654], ["O", 0.8432, 0.4184, 0.7328], ["Ba", 0.0218, 0.7473, 0.8157], ["Ba", 0.1743, 0.4367, 0.9206], ["Al", 0.111, 0.2933, 0.8409], ["O", 0.8154, 0.6626, 0.9657], ["O", 0.009, 0.4885, 0.5977], ["O", 0.8497, 0.184, 0.5983], ["Al", 0.5546, 0.3907, 0.6192], ["Ba", 0.4645, 0.3073, 0.924], ["Ba", 0.4876, 0.5086, 0.7388], ["O", 0.7114, 0.1129, 0.7307], ["O", 0.6583, 0.6195, 0.9167], ["O", 0.3449, 0.1479, 0.6003], ["Al", 0.1583, 0.6815, 0.9536], ["O", 0.7358, 0.2873, 0.7995], ["O", 0.4046, 0.4786, 0.6834], ["O", 0.152, 0.8349, 0.5975], ["O", 0.0124, 0.0181, 0.5975], ["O", 0.7469, 0.872, 0.7003], ["O", 0.3121, 0.6703, 0.9648], ["O", 0.0261, 0.3409, 0.8146], ["O", 0.6993, 0.8574, 0.7508], ["Al", 0.8909, 0.9912, 0.8243], ["O", 0.2005, 0.4101, 0.8674], ["O", 0.9805, 0.6259, 0.69], ["O", 0.8222, 0.8267, 0.842], ["O", 0.4758, 0.8483, 0.7841], ["O", 0.2405, 0.0313, 0.7816], ["Al", 0.9955, 0.8841, 0.6194], ["O", 0.5168, 0.0205, 0.9663], ["Ba", 0.9348, 0.981, 0.8961], ["Al", 0.8153, 0.4719, 0.6993], ["Al", 0.6412, 0.9302, 0.7219], ["O", 0.4728, 0.2607, 0.8073], ["O", 0.6702, 0.3532, 0.6004], ["Al", 0.7459, 0.9062, 0.664], ["Ba", 0.1969, 0.2178, 0.6448], ["O", 0.5772, 0.7845, 0.6457], ["O", 0.5073, 0.5063, 0.9656], ["O", 0.9777, 0.9714, 0.7959], ["O", 0.2928, 0.5317, 0.7783], ["O", 0.9667, 0.2769, 0.7657], ["O", 0.0338, 0.3528, 0.6463], ["Al", 0.1577, 0.1556, 0.9537], ["Al", 0.6604, 0.6632, 0.9522], ["O", 0.3336, 0.6656, 0.8337], ["Al", 0.4888, 0.841, 0.6179], ["Al", 0.8864, 0.2732, 0.7331], ["O", 0.9824, 0.6509, 0.7711], ["O", 0.1786, 0.1823, 0.9187]]}, "structure_after_r2scan": {"lattice_angstrom": [[9.228, 5.328, 0.0], [-9.228, 5.328, 0.0], [0.0, 0.0, 48.518]], "sites_fractional": [["Si", 0.0035, 0.4983, 0.5646], ["Si", 0.1634, 0.8297, 0.5631], ["Si", 0.0043, 0.0031, 0.5648], ["Si", 0.1694, 0.3325, 0.5642], ["Si", 0.336, 0.666, 0.5659], ["Si", 0.3381, 0.1718, 0.5652], ["Si", 0.5039, 0.5019, 0.5645], ["Si", 0.6661, 0.8326, 0.5642], ["Si", 0.4954, 0.9965, 0.5653], ["Si", 0.6694, 0.3349, 0.5659], ["Si", 0.8355, 0.6705, 0.5645], ["Si", 0.8344, 0.1662, 0.5654], ["C", 0.1692, 0.6655, 0.552], ["C", 0.332, 0.0004, 0.5524], ["C", 0.1702, 0.1676, 0.5518], ["C", 0.336, 0.5004, 0.5524], ["C", 0.5004, 0.8338, 0.5518], ["C", 0.5041, 0.3358, 0.5517], ["C", 0.6687, 0.6678, 0.5516], ["C", 0.8345, 0.9996, 0.5526], ["C", 0.6653, 0.1652, 0.5534], ["C", 0.8365, 0.5021, 0.553], ["C", 0.0001, 0.8342, 0.5512], ["C", 0.0013, 0.3321, 0.5512], ["Si", 0.1673, 0.666, 0.513], ["Si", 0.3332, 0.0004, 0.5131], ["Si", 0.1674, 0.1668, 0.513], ["Si", 0.3338, 0.5001, 0.5132], ["Si", 0.4999, 0.8335, 0.513], ["Si", 0.5006, 0.3337, 0.513], ["Si", 0.667, 0.6667, 0.5128], ["Si", 0.8335, 0.0, 0.5133], ["Si", 0.6661, 0.1662, 0.5136], ["Si", 0.8337, 0.5003, 0.5134], ["Si", 0.9996, 0.8334, 0.5126], ["Si", 0.0001, 0.3329, 0.5128], ["C", 0.1667, 0.5, 0.5001], ["C", 0.3333, 0.8333, 0.5001], ["C", 0.1667, 1.0, 0.5001], ["C", 0.3333, 0.3333, 0.5001], ["C", 0.5, 0.6667, 0.5001], ["C", 0.5, 0.1667, 0.5001], ["C", 0.6667, 0.5, 0.5001], ["C", 0.8333, 0.8333, 0.5001], ["C", 0.6667, 1.0, 0.5001], ["C", 0.8333, 0.3333, 0.5001], ["C", 0.0, 0.6667, 0.5001], ["C", 0.0, 0.1667, 0.5001], ["Si", 0.1667, 0.5, 0.461], ["Si", 0.3333, 0.8333, 0.461], ["Si", 0.1667, 1.0, 0.461], ["Si", 0.3333, 0.3333, 0.461], ["Si", 0.5, 0.6667, 0.461], ["Si", 0.5, 0.1667, 0.461], ["Si", 0.6667, 0.5, 0.461], ["Si", 0.8333, 0.8333, 0.461], ["Si", 0.6667, 1.0, 0.461], ["Si", 0.8333, 0.3333, 0.461], ["Si", 0.0, 0.6667, 0.461], ["Si", 0.0, 0.1667, 0.461], ["C", 0.1667, 0.6667, 0.448], ["C", 0.3333, 0.0, 0.448], ["C", 0.1667, 0.1667, 0.448], ["C", 0.3333, 0.5, 0.448], ["C", 0.5, 0.8333, 0.448], ["C", 0.5, 0.3333, 0.448], ["C", 0.6667, 0.6667, 0.448], ["C", 0.8333, 0.0, 0.448], ["C", 0.6667, 0.1667, 0.448], ["C", 0.8333, 0.5, 0.448], ["C", 0.0, 0.8333, 0.448], ["C", 0.0, 0.3333, 0.448], ["Si", 0.1667, 0.6667, 0.4091], ["Si", 0.3333, 0.0, 0.4091], ["Si", 0.1667, 0.1667, 0.4091], ["Si", 0.3333, 0.5, 0.4091], ["Si", 0.5, 0.8333, 0.4091], ["Si", 0.5, 0.3333, 0.4091], ["Si", 0.6667, 0.6667, 0.4091], ["Si", 0.8333, 0.0, 0.4091], ["Si", 0.6667, 0.1667, 0.4091], ["Si", 0.8333, 0.5, 0.4091], ["Si", 0.0, 0.8333, 0.4091], ["Si", 0.0, 0.3333, 0.4091], ["C", 1.0, 0.5, 0.3963], ["C", 0.1667, 0.8333, 0.3963], ["C", 0.0, 0.0, 0.3963], ["C", 0.1667, 0.3333, 0.3963], ["C", 0.3333, 0.6667, 0.3963], ["C", 0.3333, 0.1667, 0.3963], ["C", 0.5, 0.5, 0.3963], ["C", 0.6667, 0.8333, 0.3963], ["C", 0.5, 1.0, 0.3963], ["C", 0.6667, 0.3333, 0.3963], ["C", 0.8333, 0.6667, 0.3963], ["C", 0.8333, 0.1667, 0.3963], ["Si", 1.0, 0.5, 0.3572], ["Si", 0.1667, 0.8333, 0.3572], ["Si", 0.0, 0.0, 0.3572], ["Si", 0.1667, 0.3333, 0.3572], ["Si", 0.3333, 0.6667, 0.3572], ["Si", 0.3333, 0.1667, 0.3572], ["Si", 0.5, 0.5, 0.3572], ["Si", 0.6667, 0.8333, 0.3572], ["Si", 0.5, 1.0, 0.3572], ["Si", 0.6667, 0.3333, 0.3572], ["Si", 0.8333, 0.6667, 0.3572], ["Si", 0.8333, 0.1667, 0.3572], ["C", 0.1667, 0.6667, 0.3442], ["C", 0.3333, 0.0, 0.3442], ["C", 0.1667, 0.1667, 0.3442], ["C", 0.3333, 0.5, 0.3442], ["C", 0.5, 0.8333, 0.3442], ["C", 0.5, 0.3333, 0.3442], ["C", 0.6667, 0.6667, 0.3442], ["C", 0.8333, 0.0, 0.3442], ["C", 0.6667, 0.1667, 0.3442], ["C", 0.8333, 0.5, 0.3442], ["C", 0.0, 0.8333, 0.3442], ["C", 0.0, 0.3333, 0.3442], ["H", 0.1667, 0.6667, 0.3222], ["H", 0.3333, 0.0, 0.3222], ["H", 0.1667, 0.1667, 0.3222], ["H", 0.3333, 0.5, 0.3222], ["H", 0.5, 0.8333, 0.3222], ["H", 0.5, 0.3333, 0.3222], ["H", 0.6667, 0.6667, 0.3222], ["H", 0.8333, 0.0, 0.3222], ["H", 0.6667, 0.1667, 0.3222], ["H", 0.8333, 0.5, 0.3222], ["H", 0.0, 0.8333, 0.3222], ["H", 0.0, 0.3333, 0.3222], ["Si", 0.9989, 0.4998, 0.0006], ["Si", 0.1653, 0.835, 0.0004], ["Si", 0.9952, 0.9962, 0.9999], ["Si", 0.1642, 0.3307, 0.0005], ["Si", 0.3298, 0.6664, 0.9989], ["Si", 0.3313, 0.1651, 0.0009], ["Si", 0.4966, 0.497, 0.9998], ["Si", 0.6628, 0.8301, 0.9985], ["Si", 0.4994, 0.0006, 0.0002], ["Si", 0.665, 0.3339, 0.0009], ["Si", 0.8313, 0.6652, 0.9999], ["Si", 0.8319, 0.1673, 0.9992], ["C", 0.1655, 0.667, 0.0133], ["C", 0.3329, 0.9998, 0.013], ["C", 0.1635, 0.1638, 0.0136], ["C", 0.3312, 0.4999, 0.012], ["C", 0.4979, 0.832, 0.0118], ["C", 0.4979, 0.3325, 0.013], ["C", 0.6642, 0.6652, 0.0128], ["C", 0.8292, 0.9982, 0.0117], ["C", 0.6658, 0.167, 0.0134], ["C", 0.8323, 0.4999, 0.0129], ["C", 0.9971, 0.8317, 0.0128], ["C", 0.9985, 0.3326, 0.0126], ["Si", 0.1667, 0.6667, 0.0519], ["Si", 0.3333, 0.9999, 0.0519], ["Si", 0.1659, 0.1659, 0.052], ["Si", 0.333, 0.5003, 0.0515], ["Si", 0.4996, 0.8328, 0.0513], ["Si", 0.4996, 0.3332, 0.052], ["Si", 0.6663, 0.6666, 0.0517], ["Si", 0.8322, 0.9995, 0.0513], ["Si", 0.6666, 0.1666, 0.052], ["Si", 0.8332, 0.5001, 0.0519], ["Si", 0.9993, 0.8329, 0.0518], ["Si", 0.9995, 0.333, 0.0517], ["C", 0.1667, 0.5, 0.0648], ["C", 0.3333, 0.8333, 0.0648], ["C", 0.1667, 1.0, 0.0648], ["C", 0.3333, 0.3333, 0.0648], ["C", 0.5, 0.6667, 0.0648], ["C", 0.5, 0.1667, 0.0648], ["C", 0.6667, 0.5, 0.0648], ["C", 0.8333, 0.8333, 0.0648], ["C", 0.6667, 1.0, 0.0648], ["C", 0.8333, 0.3333, 0.0648], ["C", 0.0, 0.6667, 0.0648], ["C", 0.0, 0.1667, 0.0648], ["Si", 0.1667, 0.5, 0.1038], ["Si", 0.3333, 0.8333, 0.1038], ["Si", 0.1667, 1.0, 0.1038], ["Si", 0.3333, 0.3333, 0.1038], ["Si", 0.5, 0.6667, 0.1038], ["Si", 0.5, 0.1667, 0.1038], ["Si", 0.6667, 0.5, 0.1038], ["Si", 0.8333, 0.8333, 0.1038], ["Si", 0.6667, 1.0, 0.1038], ["Si", 0.8333, 0.3333, 0.1038], ["Si", 0.0, 0.6667, 0.1038], ["Si", 0.0, 0.1667, 0.1038], ["C", 0.1667, 0.6667, 0.1168], ["C", 0.3333, 0.0, 0.1168], ["C", 0.1667, 0.1667, 0.1168], ["C", 0.3333, 0.5, 0.1168], ["C", 0.5, 0.8333, 0.1168], ["C", 0.5, 0.3333, 0.1168], ["C", 0.6667, 0.6667, 0.1168], ["C", 0.8333, 0.0, 0.1168], ["C", 0.6667, 0.1667, 0.1168], ["C", 0.8333, 0.5, 0.1168], ["C", 0.0, 0.8333, 0.1168], ["C", 0.0, 0.3333, 0.1168], ["Si", 0.1667, 0.6667, 0.1557], ["Si", 0.3333, 0.0, 0.1557], ["Si", 0.1667, 0.1667, 0.1557], ["Si", 0.3333, 0.5, 0.1557], ["Si", 0.5, 0.8333, 0.1557], ["Si", 0.5, 0.3333, 0.1557], ["Si", 0.6667, 0.6667, 0.1557], ["Si", 0.8333, 0.0, 0.1557], ["Si", 0.6667, 0.1667, 0.1557], ["Si", 0.8333, 0.5, 0.1557], ["Si", 0.0, 0.8333, 0.1557], ["Si", 0.0, 0.3333, 0.1557], ["C", 1.0, 0.5, 0.1685], ["C", 0.1667, 0.8333, 0.1685], ["C", 0.0, 0.0, 0.1685], ["C", 0.1667, 0.3333, 0.1685], ["C", 0.3333, 0.6667, 0.1685], ["C", 0.3333, 0.1667, 0.1685], ["C", 0.5, 0.5, 0.1685], ["C", 0.6667, 0.8333, 0.1685], ["C", 0.5, 1.0, 0.1685], ["C", 0.6667, 0.3333, 0.1685], ["C", 0.8333, 0.6667, 0.1685], ["C", 0.8333, 0.1667, 0.1685], ["Si", 1.0, 0.5, 0.2076], ["Si", 0.1667, 0.8333, 0.2076], ["Si", 0.0, 0.0, 0.2076], ["Si", 0.1667, 0.3333, 0.2076], ["Si", 0.3333, 0.6667, 0.2076], ["Si", 0.3333, 0.1667, 0.2076], ["Si", 0.5, 0.5, 0.2076], ["Si", 0.6667, 0.8333, 0.2076], ["Si", 0.5, 1.0, 0.2076], ["Si", 0.6667, 0.3333, 0.2076], ["Si", 0.8333, 0.6667, 0.2076], ["Si", 0.8333, 0.1667, 0.2076], ["C", 0.1667, 0.6667, 0.2206], ["C", 0.3333, 0.0, 0.2206], ["C", 0.1667, 0.1667, 0.2206], ["C", 0.3333, 0.5, 0.2206], ["C", 0.5, 0.8333, 0.2206], ["C", 0.5, 0.3333, 0.2206], ["C", 0.6667, 0.6667, 0.2206], ["C", 0.8333, 0.0, 0.2206], ["C", 0.6667, 0.1667, 0.2206], ["C", 0.8333, 0.5, 0.2206], ["C", 0.0, 0.8333, 0.2206], ["C", 0.0, 0.3333, 0.2206], ["H", 0.1667, 0.6667, 0.2426], ["H", 0.3333, 0.0, 0.2426], ["H", 0.1667, 0.1667, 0.2426], ["H", 0.3333, 0.5, 0.2426], ["H", 0.5, 0.8333, 0.2426], ["H", 0.5, 0.3333, 0.2426], ["H", 0.6667, 0.6667, 0.2426], ["H", 0.8333, 0.0, 0.2426], ["H", 0.6667, 0.1667, 0.2426], ["H", 0.8333, 0.5, 0.2426], ["H", 0.0, 0.8333, 0.2426], ["H", 0.0, 0.3333, 0.2426], ["O", 0.0095, 0.5145, 0.9667], ["O", 0.1246, 0.6498, 0.9184], ["Al", 0.6666, 0.1739, 0.9532], ["Al", 0.2891, 0.9087, 0.6215], ["O", 0.991, 0.258, 0.7043], ["O", 0.7844, 0.0464, 0.6646], ["Al", 0.8034, 0.4871, 0.7558], ["Ba", 0.1172, 0.7147, 0.7304], ["Al", 0.6429, 0.3299, 0.8044], ["Al", 0.0074, 0.326, 0.6112], ["Al", 0.2993, 0.1506, 0.7968], ["O", 0.3999, 0.6142, 0.8949], ["Al", 0.9046, 0.2303, 0.6727], ["O", 0.1545, 0.9277, 0.6406], ["O", 0.2026, 0.1833, 0.7672], ["O", 0.6546, 0.8083, 0.9645], ["O", 0.6652, 0.3282, 0.9669], ["O", 0.0064, 0.8954, 0.7365], ["O", 0.1664, 0.8302, 0.9669], ["Ba", 0.4805, 0.8737, 0.9201], ["O", 0.7207, 0.485, 0.825], ["Al", 0.6645, 0.6097, 0.8318], ["O", 0.8456, 0.8157, 0.642], ["O", 0.7794, 0.6052, 0.7334], ["Al", 0.3551, 0.5369, 0.8609], ["Al", 0.8622, 0.1817, 0.7972], ["Al", 0.1494, 0.3016, 0.7852], ["O", 0.003, 0.0023, 0.9661], ["O", 0.5418, 0.5654, 0.8598], ["O", 0.6395, 0.1923, 0.9188], ["O", 0.4578, 0.255, 0.6488], ["O", 0.6198, 0.382, 0.6983], ["O", 0.1625, 0.3129, 0.9669], ["Al", 0.5313, 0.4102, 0.6709], ["Al", 0.3951, 0.6246, 0.7999], ["Al", 0.6715, 0.6773, 0.6212], ["O", 0.524, 0.5069, 0.5988], ["O", 0.3485, 0.6734, 0.5994], ["O", 0.2406, 0.2477, 0.8166], ["Al", 0.0883, 0.9861, 0.7666], ["Ba", 0.5423, 0.0776, 0.6767], ["Al", 0.823, 0.7828, 0.7292], ["O", 0.7774, 0.9844, 0.8043], ["O", 0.6468, 0.8142, 0.5983], ["O", 0.4625, 0.8191, 0.7107], ["O", 0.9953, 0.0632, 0.851], ["O", 0.4666, 0.9675, 0.5996], ["O", 0.6389, 0.52, 0.6426], ["Ba", 0.5082, 0.0415, 0.769], ["Ba", 0.8468, 0.5011, 0.9258], ["O", 0.6324, 0.382, 0.7701], ["O", 0.5863, 0.6546, 0.8032], ["Al", 0.5878, 0.6708, 0.8915], ["O", 0.8394, 0.6936, 0.5991], ["O", 0.1607, 0.327, 0.598], ["O", 0.6801, 0.8551, 0.8954], ["O", 0.3194, 0.1654, 0.9671], ["Ba", 0.8933, 0.5332, 0.6398], ["Ba", 0.3089, 0.6054, 0.6732], ["O", 0.3797, 0.8484, 0.6437], ["Al", 0.6526, 0.8239, 0.7853], ["O", 0.789, 0.3032, 0.6739], ["O", 0.8212, 0.1751, 0.9656], ["O", 0.8356, 0.3714, 0.7331], ["Ba", 0.0161, 0.694, 0.8169], ["Ba", 0.1651, 0.4232, 0.9196], ["Al", 0.1186, 0.241, 0.8415], ["O", 0.8159, 0.6587, 0.9658], ["O", 0.0092, 0.4831, 0.5983], ["O", 0.8491, 0.1787, 0.5987], ["Al", 0.5224, 0.3471, 0.6162], ["Ba", 0.4617, 0.2953, 0.9238], ["Ba", 0.4765, 0.4568, 0.738], ["O", 0.7135, 0.0683, 0.7308], ["O", 0.6588, 0.6053, 0.9173], ["O", 0.3599, 0.1927, 0.599], ["Al", 0.1583, 0.6775, 0.9532], ["O", 0.7344, 0.2316, 0.7999], ["O", 0.3968, 0.4375, 0.6845], ["O", 0.1449, 0.819, 0.5971], ["O", 0.0165, 0.0031, 0.5983], ["O", 0.7426, 0.8256, 0.7], ["O", 0.313, 0.6687, 0.9647], ["O", 0.0258, 0.2798, 0.8152], ["O", 0.698, 0.8121, 0.7506], ["Al", 0.8961, 0.9392, 0.825], ["O", 0.2041, 0.3672, 0.8672], ["O", 0.9665, 0.5847, 0.6909], ["O", 0.8225, 0.7698, 0.841], ["O", 0.4763, 0.798, 0.7836], ["O", 0.2416, 0.9767, 0.7792], ["Al", 0.9958, 0.8585, 0.6182], ["O", 0.515, 0.016, 0.9664], ["Ba", 0.9416, 0.9509, 0.9007], ["Al", 0.8046, 0.4276, 0.7001], ["Al", 0.6394, 0.8854, 0.7217], ["O", 0.4653, 0.1903, 0.8087], ["O", 0.6674, 0.3439, 0.5997], ["Al", 0.746, 0.8686, 0.6638], ["Ba", 0.1879, 0.1874, 0.6426], ["O", 0.5752, 0.7523, 0.6455], ["O", 0.5058, 0.5004, 0.9658], ["O", 0.9867, 0.9216, 0.7968], ["O", 0.2885, 0.4791, 0.7779], ["O", 0.9667, 0.2308, 0.7657], ["O", 0.0318, 0.332, 0.6467], ["Al", 0.158, 0.1536, 0.9545], ["Al", 0.659, 0.6547, 0.9525], ["O", 0.3281, 0.6165, 0.8324], ["Al", 0.4918, 0.8159, 0.6182], ["Al", 0.8854, 0.2303, 0.7333], ["O", 0.9662, 0.5932, 0.7726], ["O", 0.1754, 0.1728, 0.9193]]}, "definitions": "The barrier for holes is the channel's valence edge less the insulator's, and that for electrons is the insulator's conduction edge less the channel's. By our own rule, the glass's valence edge passes over one filled level for every 20 anions, which in oxides usually puts it 0.2 to 0.7 eV under the highest, and with nitrogen can put it further. Its conduction edge passes over up to as many empty levels that are spread over fewer than ten atoms.", "run_times": ["r²SCAN and HSE06 on the channel's crystal (8 atoms): 8 s on 16 vCPUs (Intel Xeon).", "melt, quench and vibrations of the glass with PET-MAD, 6 runs (113 atoms): 2,068 to 2,404 s each on 4 vCPUs (AMD EPYC).", "r²SCAN relaxation of the glass in the DFT code, 6 runs (113 atoms): 82 to 566 s each on 16 vCPUs (AMD EPYC, Intel Xeon).", "levels of the glass in the DFT code, once with HSE06 and twice with dielectric-dependent PBE0, 6 runs (113 atoms): 191 to 812 s each on 16 vCPUs (AMD EPYC, Intel Xeon).", "melt and quench of the insulator on the channel with PET-MAD, 10 runs (281 atoms): 620 to 1,746 s each on 16 vCPUs (AMD EPYC, Intel Xeon).", "r²SCAN relaxation of the stack in the DFT code, 10 runs (377 atoms): 196 to 502 s each on 16 vCPUs (Intel Xeon)."]}